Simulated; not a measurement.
{"formula": "Mn2Ni9Ge", "space_group": "P4/mmm", "property": "plasma frequency and Fermi velocity", "method": {"name": "r²SCAN", "program": "The DFT code and BoltzTraP2 26.3.1", "known_error": "In our tests on 28 metals, its plasma frequencies missed the measured ones by 13% in the median and were mostly too high, most of all in the magnets Fe and FeSn, at 1.7 and 2.6 times the measured."}, "notes": ["BoltzTraP2 interpolated the bands from 164 irreducible k-points. The sums over the Fermi surface are at 300 K, without spin–orbit coupling. The plasma frequency is Drude's, unscreened. All electrons are taken to have one mean free path λ, which isn't calculated. Correlations that make electrons heavier are left out.", "These are the figures of the magnetic order that is given, and can change much with that order.", "The remaining notes are on the crystal's structure and ground state.", "r²SCAN can give a metal moments that are too large, or that the real one lacks, and can choose the wrong order."], "structure": {"cell": {"a": 3.553, "c": 10.592}, "sites": [["Mn", "2g", 0, 0, 0.3336], ["Ni", "1c", 0.5, 0.5, 0], ["Ni", "2e", 0, 0.5, 0.5], ["Ni", "2h", 0.5, 0.5, 0.3313], ["Ni", "4i", 0, 0.5, 0.1649], ["Ge", "1a", 0, 0, 0]], "relaxed_in": "r²SCAN", "starting_structure": "a calculated one from the Alexandria database"}, "values": {"plasma_frequency_eV": 4.74, "rms_fermi_velocity_1e5_m_per_s": 4.37, "resistivity_times_mean_free_path_1e-16_ohm_m2": 11.5, "lowest_plasma_frequency_eV": 4.64, "highest_plasma_frequency_eV": 4.79, "resistivity_times_mean_free_path_along_best_axis_1e-16_ohm_m2": 10.9, "resistivity_times_mean_free_path_along_worst_axis_1e-16_ohm_m2": 13.0, "spin_polarisation_of_current_percent": 62}, "ground_state": {"method": "r²SCAN", "program": "dft", "energy_above_hull_meV_per_atom": 6, "magnetic_order": "ferromagnetic"}, "notes_on_the_results": {"notes": ["The plasma frequency is 4.79 eV in the ab plane and 4.64 along c, with a root mean square of 4.74.", "The resistivity times λ is 10.9 × 10⁻¹⁶ Ω m² in the ab plane and 13.0 along c, with a harmonic mean of 11.5.", "The mean plasma frequency is 4.26 eV for the majority spin and 2.07 eV for the minority spin, which add in squares. In these sums the two spins have 0.17 and 0.33 states per eV and atom, with root-mean-square velocities of 6.75 and 2.35 × 10⁵ m/s. With one relaxation time, the current's spin polarisation is 62%, in favour of the majority spin."]}, "run_times": {"this_property": ["r²SCAN single point with band energies, 3 runs (12 atoms, 726 k-points, spin-polarised): from 20 s (bands at 60 k-points) to 58 s (bands at 320 k-points) on 16 vCPUs (AMD EPYC), summing to 1.7 min.", "BoltzTraP2, band interpolation and Boltzmann transport, 2 runs (12 atoms): 18 s (19 bands, 164 irreducible k-points) and 25 s (17 bands, 60 irreducible k-points) on 4 vCPUs (AMD EPYC).", "Together these used 30 vCPU-minutes."]}}